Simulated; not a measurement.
{"formula": "Li2IrO3", "space_group": "C2/m", "property": "the electronic and static permittivities, Born charges and optical vibrations at Γ", "method": {"name": "the dielectric response, starting from the crystal as relaxed in PBE0", "program": "Our DFT code for the ground state", "in_general": "Perturbation theory gives the electronic permittivity and, except in most magnets, the Born charges. Where it can't take the ground state's functional, another stands in. Harmonic vibrations give the ions' part. Against measurements, r²SCAN's electronic permittivity was typically 5% off (HSE06's 2%), at worst 31% high or 66% low, and the top frequency 3%. Across 120 crystals, r²SCAN's static permittivity was typically 4% off below 20, and 21% above. Our DFT code gives the electrons' response and force constants. A repeat uses VASP. Our own scripts take slopes where runs give only forces or Berry phases, impose symmetry and sum rules, find the modes, and apply Gonze and Lee's formulas."}, "structure": {"cell": {"a": 5.177, "b": 8.805, "c": 5.113, "beta": 110.24}, "sites": [["Li", "2a", 0, 0, 0], ["Li", "2d", 0, 0.5, 0.5], ["Li", "4g", 0, 0.341, 0], ["Ir", "4h", 0, 0.1664, 0.5], ["O", "4i", 0.2363, 0, 0.7374], ["O", "8j", 0.2489, 0.1739, 0.2706]], "relaxed_in": "PBE0", "starting_structure": "a calculated one from the Open Quantum Materials Database"}, "values": {"electronic_permittivity": null, "static_permittivity": null, "refractive_index": null, "birefringence": null, "lowest_optical_vibration_at_Γ_in_cm⁻¹": null, "highest_vibration_at_Γ_without_the_longitudinal_shift_in_cm⁻¹": null, "highest_vibration_at_Γ_with_the_longitudinal_shift_in_cm⁻¹": null}, "notes_on_the_results": {"notes": ["Permittivity: no result. Its electrons found their state only from a start with a U, so the response's own runs could settle in another."]}}